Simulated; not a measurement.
{"formula": "KBa2CeF8", "space_group": "I-4m2", "property": "magnetic ground state among collinear orders", "method": {"name": "r²SCAN+U (U = 1 eV on Ce)", "program": "dft", "known_error": "On oxides and halides of Ce and uranium we have tested it on only two measured magnets, which are too few to give its error."}, "notes": ["The moments are spins alone, and a site's is that within a sphere whose radius is about 0.4 of its atom's shortest bond.", "In our tests on UO₂, CeO₂ and CeF₃, the gap in r²SCAN+U was about 1 to 3 eV too narrow (against the measured gaps in Chen and Kaltsoyannis, J. Phys. Chem. C 126, 11426, 2022; Lukens et al., Chemical Science, 2023; and Itoh et al., Journal of Luminescence, 2009)."], "caution": "Some of these results are doubtful; see the notes after them.", "values": {"magnetic_order": "ferromagnetic", "kind_of_order_is_decided_in_this_method": false, "net_moment_μB_per_formula_unit": 1.0, "magnetisation_T": 0.053, "site_moments_μB": {"Ce": 0.95}, "list_of_orders": [{"order": "spins opposed in all of the Ce–Ce pairs at 6.03 Å and none at 7.40 Å", "energy_meV_per_magnetic_atom": -0.4}, {"order": "spins opposed in all of the Ce–Ce pairs at 6.03 Å and all at 7.40 Å", "energy_meV_per_magnetic_atom": -0.3}, {"order": "spins opposed in none of the Ce–Ce pairs at 6.03 Å and all at 7.40 Å", "energy_meV_per_magnetic_atom": -0.1}, {"order": "parallel spins", "energy_meV_per_magnetic_atom": 0}]}, "structure": {"cell": {"a": 6.026, "c": 12.124}, "sites": [["K", "2a", 0, 0, 0], ["Ba", "2b", 0, 0, 0.5], ["Ba", "2c", 0, 0.5, 0.25], ["Ce", "2d", 0, 0.5, 0.75], ["F", "16j", 0.2299, 0.2626, 0.6347]], "relaxed_in": "r²SCAN+U (U = 1 eV on Ce)", "starting_structure": "a calculated one from the Alexandria database"}, "ground_state": {"method": "r²SCAN+U", "program": "dft", "energy_above_hull_meV_per_atom": 15}, "notes_on_the_results": {"notes": ["By their coarse meshes of k-points, the list's energies can be several meV off.", "The lowest orders that were compared lie within 1 meV per magnetic atom of each other, so in this method the crystal would order only below about 10 K, if at all, unless other pairs of spins couple more strongly.", "The magnetic order is undecided, since the lowest states are too close to rank with confidence. One of them has opposed spins and no net moment, and the values are for another.", "This is the lowest state found from six collinear starts. The list's distances and energies, per Ce, are from rougher runs with fewer k-points, on the structure relaxed from parallel spins. With the full k-points, and relaxed only where that promised a gain, the best other state lies within 0.1 meV per Ce of it. The list leaves out further states, from +0.1 up.", "An order of the f orbitals strains the crystal by up to 0.4% and shifts atoms by up to 0.02 Å, which is averaged out in the structure that is given. Before that averaging, Ce has 8 F (4 at 2.42 and 4 at 2.45 Å).", "The electrons with a U may settle in several states, and this is the lowest that a search found in this cell. The orbitals with a U have less symmetry than the starting structure, and the atoms were free to follow. The moment on Ce is the spin alone, without the orbital moment, which opposes the spin and is usually larger. A run that starts from free atoms' orbitals, with high parallel spins, ends instead in a metal. That lies 42 meV per atom above the lowest state that a search of the orbitals finds, with both on a starting guess that a learned potential had relaxed and DFT hadn't."]}}